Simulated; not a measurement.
{"formula": "ZnGeP2", "space_group": "I-42d", "property": "point defect", "of": {"defect": "Sb on Ge's site"}, "method": {"name": "DD-RSH-CAM supercell at one k-point, with the atoms held where r²SCAN left them after a search in PBEsol, and corrected for its size", "program": "VASP 6.6.1, with our DFT code for the band gap and the permittivities, and pydefect 0.10.1 for the correction", "known_error": "Seventeen donors' levels were 0.19 eV from measured ones on average, but the six deeper than 0.1 eV were 0.4 off and the worst 1.7."}, "notes": ["Charges from +1 to −1 were calculated, in a supercell of 48 atoms whose images lie 10.1 Å apart. There, at one mean-value k-point, away from Γ, VASP relaxed nine defect structures with PBEsol, and then, with r²SCAN, the best at each charge that the defect held. A relaxation stops, often at its first step in the second functional, once it is predicted to gain under 4 meV more in the first or 8 meV in the second, and that gain is counted. One that runs out of steps may have up to 50 meV left. The size correction (after Kumagai and Oba) uses a static permittivity of 12.1 to 12.4 by axis.", "Only the nearest neighbours are listed, so longer bonds may be left out.", "The remaining notes are on the crystal's structure and ground state.", "The gap in r²SCAN is typically 20 to 30% too narrow, by our tests."], "caution": "Some of these results are doubtful; see the notes after them.", "values": {"host_band_gap_eV": 1.91, "stable_charges": [1, 0, -1], "transition_levels": [{"charges": "+1/0", "above_valence_band_eV": 1.65, "below_conduction_band_eV": 0.26}, {"charges": "0/-1", "above_valence_band_eV": 1.8, "below_conduction_band_eV": 0.11}]}, "structure": {"cell": {"a": 5.447, "c": 10.73}, "sites": [["Zn", "4a", 0, 0, 0], ["Ge", "4b", 0, 0, 0.5], ["P", "8d", 0.2542, 0.25, 0.125]], "relaxed_in": "r²SCAN", "starting_structure": "a measured one from the Crystallography Open Database"}, "ground_state": {"method": "r²SCAN", "program": "our DFT code", "energy_above_hull_meV_per_atom": 0, "magnetic_order": "none"}, "notes_on_the_results": {"notes": ["VASP then ran DD-RSH-CAM on three of the defect's structures and on the perfect cell, with the atoms held. Those are the states that were stable in r²SCAN or might become so, and the hybrid hasn't tested any other charge. The valence-band top is the perfect cell's highest level, moved by r²SCAN's step from its k-point to the true top, and the gap of 1.9 eV is DD-RSH-CAM's by our DFT code. DD-RSH-CAM's share of exact exchange falls from 100% at short range to 10% at long range, which is the inverse of the crystal's electronic permittivity, and is half way between at 0.4 Å.", "As the Fermi level rises through the gap, the defect's charge goes from +1 to 0, then −1. (+1/0) lies 1.65 eV above the valence-band top and 0.26 eV below the conduction-band bottom. (0/−1) lies 1.80 eV above the valence-band top and 0.11 eV below the conduction-band bottom.", "Counting from the valence-band top, the study from r²SCAN's energies, in HSE06's gap of 1.9 eV, has (+1/0) at 1.43 eV; (0/−1) at 1.71 eV. That puts (+1/0) 0.46 eV and (0/−1) 0.18 eV below HSE06's conduction-band bottom.", "At a charge of +1, it has 4 P at 2.48 Å, where Ge had 4 P at 2.33 Å. At a charge of 0, with one unpaired electron and 67% of the atoms' spin on two P and one Sb, it has 4 P at 2.53 to 2.60 Å, where Ge had 4 P at 2.33 Å. At a charge of −1, it has 4 P at 2.55 to 2.65 Å, where Ge had 4 P at 2.33 Å, and lies 0.4 Å off the site.", "The charge 0 is stable by only 0.08 eV, which is within this method's error, so it may not be stable at all. The level (0/−1) lies so near the conduction-band bottom that the charge −1 may not be stable.", "The remaining notes are on the crystal's structure and ground state.", "Learned potentials relaxed some other structures of this formula and put them higher, and DFT didn't calculate them, so one may still be lower."]}, "run_times": {"this_property": ["Our DFT code, r²SCAN DFPT permittivity and Born charges with their ground state (8 atoms, 5×5×5 k-mesh, 6×6×6 k-mesh for the field's response in a reduced basis): 2.5 min on 16 vCPUs (Intel Xeon).", "Our DFT code, RPA@r²SCAN dielectric matrix at one q-point with its ground state (8 atoms, 4 k-points, 664 empty bands, 150 eV screening cutoff): 39 s on 16 vCPUs (Intel Xeon).", "Our DFT code, DD-RSH-CAM single point (8 atoms, 5×5×5 k-mesh): 64 s on 16 vCPUs (Intel Xeon).", "Our DFT code, DD-RSH-CAM's screened stand-in single point with band energies (8 atoms, 5×5×5 k-mesh, bands at 3 k-points): 45 s on 16 vCPUs (Intel Xeon).", "Our DFT code, r²SCAN single point (8 atoms, 75 k-points): 3 s on 4 vCPUs (AMD EPYC).", "Our DFT code, HSE06 single point with band energies (8 atoms, 5×5×5 k-mesh, bands at 3 k-points): 34 s on 16 vCPUs (AMD EPYC).", "Our DFT code, r²SCAN single point with band energies (8 atoms, 147 k-points, bands at 4 k-points): 4 s on 4 vCPUs (AMD EPYC).", "Our DFT code, r²SCAN DFPT Γ-point phonons, permittivity and Born charges with their ground state (8 atoms, 5×5×5 k-mesh, 6×6×6 k-mesh for the field's response in a reduced basis): 2.2 min on 16 vCPUs (Intel Xeon).", "pydefect, finite-size charge corrections, 13 runs: 2 s each on 4 vCPUs (Intel Xeon), summing to 26 s.", "Its runs, timed or not, include those on the perfect crystal, and the semilocal search for the defect's structures."]}}